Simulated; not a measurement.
{"formula": "CsPdCl3", "space_group": "Ibam", "property": "effective masses", "method": {"name": "r²SCAN+rVV10 without spin–orbit coupling or phonons, as the bare bands' conductivity masses, averaged over each edge's carriers at 300 K", "program": "The DFT code and BoltzTraP2 26.3.1"}, "notes": ["A carrier's mass is the harmonic mean over directions.", "The distance to the next band is the least at one k-point, among the states within 0.1 eV of the edge.", "A density-of-states mass gives the effective density of states at 300 K, and can lie under the conductivity mass where a band isn't parabolic.", "Coordinates of k are in the reciprocal axes of the conventional cell.", "The remaining notes are on the crystal's structure and ground state.", "In our tests on compounds of Rh, Ir, Pd, Pt or Au with oxygen or a halogen, the gap in r²SCAN+rVV10 was typically 30 to 50% narrower than HSE06's, which may itself be too wide."], "caution": "Some of these results are doubtful; see the notes after them.", "structure": {"cell": {"a": 10.597, "b": 13.689, "c": 8.204}, "sites": [["Cs", "8g", 0, 0.1767, 0.25], ["Pd", "8j", 0.1462, 0.4487, 0], ["Cl", "8j", 0.062, 0.6064, 0], ["Cl", "8j", 0.1522, 0.0065, 0], ["Cl", "8j", 0.2215, 0.292, 0]], "relaxed_in": "r²SCAN+rVV10", "starting_structure": "a calculated one from the Materials Project"}, "values": {"electron_mass_mₑ": 4.4, "electron_masses_by_direction_mₑ": {"along a": 2.1, "along b": 5.3, "along c": 44}, "electron_density_of_states_mass_mₑ": 5.0, "effective_density_of_conduction_states_at_300_K_per_cm3": 2.8e+20, "conduction_bottom_at": "zone-boundary point k = (0, 1, 0)", "distance_to_the_next_conduction_band_eV": 0.0, "hole_mass_mₑ": 8.3, "hole_masses_by_direction_mₑ": {"along a": 5.1, "along b": 11, "along c": 13}, "hole_density_of_states_mass_mₑ": 6.3, "effective_density_of_valence_states_at_300_K_per_cm3": 4e+20, "valence_top_at": "zone-boundary point k = (0, 1, 0)", "distance_to_the_next_valence_band_eV": 0.0}, "ground_state": {"method": "r²SCAN+rVV10", "program": "dft", "energy_above_hull_meV_per_atom": 48, "magnetic_order": "none"}, "notes_on_the_results": {"notes": ["The gap of these bands, 1.68 eV, is well under HSE06's with spin–orbit coupling, 3.04, so their edges may be other states than the real ones, or have other shapes.", "The remaining notes are on the crystal's structure and ground state.", "The crystal lies 48 meV per atom above another structure of this formula, one from the Materials Project in space group Pm-3m."], "on_the_method": {"known_error": "We have no test on bands as narrow as its electrons' and holes', whose masses depend strongly on the functional, and whose real carriers often hop as small polarons."}}, "run_times": {"this_property": ["r²SCAN+rVV10 single point with band energies, 5 runs (20 atoms, 3×3×3 k-mesh): from 11 s (bands at 24 k-points) to 54 s (bands at 320 k-points) on 16 vCPUs (AMD EPYC), summing to 2.8 min.", "BoltzTraP2, band interpolation and Boltzmann transport (20 atoms, 12 bands, 392 irreducible k-points): 5 s on 4 vCPUs (Intel Xeon).", "Together these used 45 vCPU-minutes."]}}